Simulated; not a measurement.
{"formula": "K2Pd(CN)4", "space_group": "P2_1/c", "property": "relaxed structure and formation energy", "method": {"name": "r²SCAN", "program": "dft", "known_error": "On compounds other than oxides and halides in our tests, it missed measured formation enthalpies by 0.06 eV per atom and volumes by 1.6% on average. Its competing phases and elements may have used one too. Put on one zero, their energies agreed within 0.13 meV per atom in nine of ten, but about one magnetic run in fifty ended in another state."}, "notes": ["A learned potential took the relaxation's first steps, and DFT finished it. No distortion of lower symmetry was looked for, except any that an order of spins or orbitals brings, so the crystal may be unstable against one.", "The hull is built from a list of measured and predicted phases of these elements, in the same method. Most of those were relaxed by a learned potential and then loosely by DFT, which in a few left the potential's cell as it was.", "In our tests the cohesive energies of 22 transition metals missed by 0.4 eV per atom on average, and a compound carries its elements' errors in proportion.", "A label such as C1 counts that element's sites, in the structure's order.", "Our list of phases has no other structure of this formula, so none was compared.", "The gap in r²SCAN is typically 20 to 30% too narrow, by our tests."], "values": {"formation_energy_eV_per_atom": -0.182, "energy_above_hull_meV_per_atom": 94, "cohesive_energy_eV_per_atom": 5.22, "band_gap_eV": 4.26, "gap_is_direct": true, "least_direct_gap_eV": 4.26, "density_g_per_cm3": 2.15, "volume_Å3_per_atom": 20.31, "magnetic_order": "none", "dimensions_of_bonding": 3, "is_polar": false, "nearest_neighbours_Å": {"C–N": 1.16, "Pd–C": 1.98, "K–N": 2.8}, "neighbours": {"K": "6 N at 2.80 to 3.15 Å [KN₆ octahedron, uneven bonds, angles 76 to 115°]", "Pd": "4 C at 1.98 Å [PdC₄ square]", "C1": "1 N at 1.16 Å and 1 Pd at 1.98 Å (N–C–Pd 177°)", "C2": "1 N at 1.16 Å and 1 Pd at 1.98 Å (N–C–Pd 177°)", "N1": "1 C at 1.16 Å and 3 K (1 at 2.80, 1 at 2.87 and 1 at 3.15 Å)", "N2": "1 C at 1.16 Å and 3 K (1 at 2.85, 1 at 2.89 and 1 at 3.05 Å)"}, "shortest_distances_of_other_pairs_Å": {"K–C": 3.23}, "lowest_mixture_of_other_formulas": [{"formula": "KC2N3", "space_group": "P2_1/c", "share_of_atoms": 0.545, "formation_energy_eV_per_atom": -0.256, "structure_is_from": "the Materials Project"}, {"formula": "K2CN2", "space_group": "C2/m", "share_of_atoms": 0.227, "formation_energy_eV_per_atom": -0.598, "structure_is_from": "the Materials Project"}, {"formula": "C", "share_of_atoms": 0.136}, {"formula": "Pd", "share_of_atoms": 0.091}], "energy_above_that_mixture_meV_per_atom": 94}, "measured": ["Measured: volume 20.44 Å³/atom (diffraction)."], "structure": {"cell": {"a": 4.304, "b": 7.831, "c": 13.279, "beta": 93.23}, "sites": [["K", "4e", 0.2791, 0.0468, 0.6551], ["Pd", "2a", 0, 0, 0], ["C", "4e", 0.157, 0.221, 0.9504], ["C", "4e", 0.1601, 0.6228, 0.3832], ["N", "4e", 0.2452, 0.1464, 0.425], ["N", "4e", 0.2472, 0.7004, 0.3155]], "relaxed_in": "r²SCAN", "before_relaxation": {"source": "a calculated one from the Materials Project", "space_group": "P2_1/c", "cell": {"a": 4.443, "b": 7.852, "c": 13.742, "beta": 91.08}, "sites": [["K", "4e", 0.2845, 0.0442, 0.6562], ["Pd", "2a", 0, 0, 0], ["C", "4e", 0.1495, 0.2215, 0.9486], ["C", "4e", 0.158, 0.6229, 0.3847], ["N", "4e", 0.2348, 0.1459, 0.4207], ["N", "4e", 0.2464, 0.6995, 0.3175]]}}, "notes_on_the_results": {"notes": ["The formation energy is relative to bcc K, fcc Pd (ferromagnetic in r²SCAN, unlike the real metal; the moments lower it by about 10 meV per atom), graphite and N₂ molecules.", "The relaxed crystal is itself among the listed phases, one from the Materials Project, and the Materials Project or the COD lists a sample in its space group.", "No moments survive from a start with parallel spins.", "The band gap is direct, at the zone-boundary point k = (0.5, 0, 0). Here k is in the reciprocal axes of the conventional cell."]}, "run_times": {"relaxation_and_ground_state": ["The learned potential PET-MAD, first guess at the structure, which DFT may not use (22 atoms): 18 s on 4 vCPUs (AMD EPYC).", "r²SCAN single point, 2 runs (22 atoms): 7 s (30 k-points, spin-polarised) and 8 s (84 k-points) on 16 vCPUs (AMD EPYC).", "r²SCAN relaxation (22 atoms, 30 k-points, 6 steps): 11 s on 16 vCPUs (AMD EPYC).", "r²SCAN single point with band energies, 2 runs (22 atoms, 30 k-points): 8 s (bands at 25 k-points) and 12 s (bands at 58 k-points) on 16 vCPUs (AMD EPYC).", "Together these used 13 vCPU-minutes."]}}